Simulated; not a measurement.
{"film": "amorphous Ga–Zn oxide (Ga:Zn = 2:1)", "defect": "two H in an oxygen vacancy", "series": "Pairs of H in oxygen vacancies in amorphous Ga–Zn oxide (Ga:Zn = 2:1), from site to site", "method": "Plane-wave PAW DFT in our DFT code, at the one k-point (¼, ¼, ¼) and at the film's own fixed lattice. r²SCAN found the structures, with the middle of a smooth cutoff at 330 eV in the searches and then at 540 eV. HSE06, DD-PBE0 and HISS are single points at those structures, at 510 eV. DD-PBE0 has 1/ε∞ = 0.313 of exact exchange, by the film's calculated ε∞, and HISS is a double range-separated hybrid. An even number of electrons was relaxed without spin, and then tested for a lower magnetic state in r²SCAN, but in the hybrids only at saddles with a narrow gap. \"HSE06, relaxed\" is no single point, but has each structure converged again in HSE06. At each charge DFT relaxed starting structures about the site, and for a full shell that stayed there a learned potential proposed more. The lowest form at the site was taken, which needn't be the lowest in the cell. Where hops were searched, it then settled, step by step, into any lower minimum that it reaches with its electrons kept, either over less than 0.2 eV or, if that minimum is no hop away, by a way no higher than its lowest hop. Values are for the settled form unless they say otherwise. At charge 0 only forms with both H on metals were searched, and others may lie lower. At +2, which was searched less widely, the pair is H₂, or one H on metal with a hydroxyl near it. A formation energy has the Fermi level at the conduction edge, counts O from ½O₂ and H from ½H₂ at rest, and has Kumagai and Oba's correction for a charge's images. A level (q/q′) is the Fermi level at which those charges tie. Levels are counted from the same method's conduction edge in the perfect cell, with its atoms at rest, so a negative one is in the gap and a positive one in the band. That edge is at Γ, from a 2×2×2 mesh. Electrons that spread over more than a quarter of the atoms are the band's, and give no value. Atoms' shares and charges, lengths and harmonic wavenumbers are r²SCAN's. A free energy adds the ideal gas and three modes for each atom that comes or goes, and no other change in the film's vibrations or edges. To see whether the glass itself had relaxed, each full shell's form was undone, with any missing O put back in the best of up to 25 holes. A form one hop away wasn't, and may include such a gain. It's the end of one of the lowest few hops, and others may end lower. In, Ga and Zn count as bonded to O within 2.65, 2.35 and 2.5 Å, and to H within 2.45, 2.2 and 2.25. A bond to O is broken or made if it passes that by 0.15 Å on both sides. Coordinates are in Å from the O, the vacant site, the H or the middle of two H.", "film's_making": "The film is modelled by 8 cubic, periodic and stoichiometric cells of 168 atoms, with no surface and no hydrogen of their own. A learned potential cooled each from a melt, at 10 K/ps from 1,900 to 700 K, at no pressure. r²SCAN relaxed the cells to zero pressure, though a cube keeps a shear stress of about 1 GPa, and aged them: it put a vacancy (neutral, and +2) or a proton at each O, or a hydride beside each metal atom, relaxed, undid that and relaxed again, and kept any form that was over 0.04 eV lower with no O–O or metal–metal bond. A wider search can still find lower ones. A sputtered or ALD film isn't made so, and its structure may differ.", "known_errors": "At 34 sites r²SCAN's search was repeated with twice the effort and another seed. Of their 60 forms, 49 kept their energy within 0.05 eV. Seven came out lower, by up to 0.4 eV (about 30% of r²SCAN's gap), and four higher, by up to 0.75. Forms in five compositions were relaxed again in cells eight times as large, in r²SCAN at the lower cutoff and with no new search. Some bare vacancies then gave their electrons to the band, and fell by 0.4 to 1.5 eV (30% of r²SCAN's gap or more), so the small cell can hold forms that a film wouldn't. They were all three neutral ones whose filled level lay within 0.3 eV of the conduction edge, three of 13 from there to 0.7, and seven of nine at +1 within 0.6, but none of 13 deeper forms. With electrons kept at the defect, 39 levels moved by 0.05 eV (root mean square; 4% of that gap), and 81 formation energies by 0.06, but 20 others, in which more than five atoms move over 0.5 Å, by 0.18 (15%). At the same structures, 16 r²SCAN levels differed in VASP by 0.04 eV, and 40 formation energies by 0.07 (root mean squares; 3 and 5% of the gap). From each method's conduction edge, 29 levels lay on average 0.57 eV higher in r²SCAN than in the RPA with G₀W₀'s edge, and 0.40 higher in HSE06 (19 and 14% of G₀W₀'s gap). DD-PBE0's and HISS's differed from the RPA's by 2 and 5% of it (root mean squares), though their gaps are 17% wider.", "lab_check": "We found no measured thermodynamic level or formation energy of this defect in an amorphous film, so those and their trends with composition are unchecked. HSE06's gap of amorphous InGaZnO₄ is 21% under measured ones, and DD-PBE0's and HISS's are 8 to 9% over.", "cell": {"atoms": "Ga48 Zn24 O96", "side_Å": 12.94, "film's_density_g/cm³": 5.08}, "site": "cell 8, site 138 (Ga2Zn2), an O that was chosen at random, apart from its cell's others", "that_O_in_the_perfect_film": {"its_metals_(and_how_many_O_each_has)": "Zn at 1.93 Å (5 O), Ga at 1.93 Å (5 O), Ga at 1.95 Å (4 O), Zn at 2.08 Å (4 O)", "Bader_charge_e": -1.31, "electron's_potential_energy_over_the_mean_at_O_eV": 0.01, "atoms_within_3.5_Å_xyz": "O 0.00 0.00 0.00; Zn 1.46 1.18 0.43; Ga -0.08 -0.65 -1.82; Ga -0.28 -1.29 1.43; Zn -1.91 0.83 -0.07; O -1.67 0.34 -1.94; O -1.88 -0.29 1.81; O 1.29 -1.99 -1.36; O 1.21 -0.95 2.53; O -0.55 -2.87 0.53; O 2.95 0.14 -0.35; O 0.44 1.75 2.38; O 1.22 0.13 -3.00; O 1.32 3.14 0.24; O -0.88 -2.32 -2.37"}, "cell's_gap_eV": {"r²SCAN": 2.05, "HSE06": 3.3, "DD-PBE0": 4.65, "HISS": 4.25, "HSE06, relaxed": 3.33}, "calculated_static_permittivity_in_the_correction": 10.4, "charges": [{"charge": "+2", "starting_structures": "31, of which 1 went to another place or bonding", "hydrogen_is": "one H on metal and a hydroxyl", "hydrogen": [{"nearest_O_Å": 2.32, "its_metals": "Zn at 1.63 Å (3 O), Ga at 1.76 Å (4 O)", "other_H_Å": 2.576, "Bader_charge_e": -0.46}, {"nearest_O_Å": 0.998, "next_O_Å": 1.78, "between_those_O_Å": 2.77, "nearest_O's_metals": "Ga at 1.88 Å (4 O), Ga at 1.89 Å (4 O)", "other_H_Å": 2.576, "Bader_charge_e": 0.63}], "from_the_chosen_site_Å": 1.76, "film's_change": {"furthest_move": "Ga by 0.80 Å", "move_over_0.5_Å": "3 Ga and 2 O", "bonds_broken": "3 Ga–O", "bonds_made": "3 Ga–O and 1 Zn–O"}, "atoms_within_3.5_Å_xyz": "H 0.51 -0.94 0.71; H -0.51 0.94 -0.71; O -1.20 -0.70 -0.83; O -0.33 1.92 -0.63; Ga 0.29 -1.88 -0.76; Zn 1.76 -0.16 1.41; Zn -2.02 -0.51 0.92; O 1.55 -1.21 -2.02; Ga 1.45 2.50 -0.38; O 1.87 1.86 1.27; O -2.38 1.17 1.79; Zn -2.44 -0.19 -2.22; O -1.41 -1.64 2.57; O 0.91 0.36 3.26", "H's_wavenumbers_cm⁻¹": [3086, 1730, 1211, 921, 874, 590], "formation_energy_eV": {"r²SCAN": 4.1, "HSE06": 4.56, "DD-PBE0": 5.77, "HISS": 5.62, "HSE06, relaxed": 4.61}, "of_which_the_images'_correction_in_r²SCAN_eV": 0.46, "to_add_for_a_free_energy_eV": {"for its O, against 0.2 bar of O₂": {"100 °C": -0.41}, "for its H, against 0.05 bar of H₂": {"100 °C": 0.75}, "note": "Those two gases can't be in equilibrium together. In H₂, water sets a far lower potential for O, which wasn't calculated."}}, {"charge": "+1", "starting_structures": "2, of which 1 gave electrons to the conduction band", "hydrogen_is": "H₂", "hydrogen": [{"nearest_O_Å": 2.433, "its_metals": "Ga at 1.86 Å (4 O)", "other_H_Å": 0.922, "Bader_charge_e": -0.1}, {"nearest_O_Å": 2.529, "its_metals": "Zn at 1.75 Å (4 O)", "other_H_Å": 0.922, "Bader_charge_e": -0.2}], "trapped_electrons": {"of_the_highest_filled_level": "Ga with 4 O has 10% (and gains 0.21 e), Zn with 4 O has 9% (and gains 0.15 e)", "closest_of_those_metals": "Ga–Zn at 3.86 Å, against 3.19 in the perfect film"}, "from_the_chosen_site_Å": 0.35, "film's_change": {"furthest_move": "Zn by 0.42 Å"}, "trapped_electrons'_Kohn–Sham_level_eV": {"r²SCAN": -0.38, "HSE06": -1.02, "DD-PBE0": -2.18, "HISS": -1.59, "HSE06, relaxed": -1.1}, "formation_energy_eV": {"r²SCAN": 5.73, "HSE06": 6.05, "DD-PBE0": 6.72, "HISS": 6.79, "HSE06, relaxed": 6.07}, "of_which_the_images'_correction_in_r²SCAN_eV": 0.15}, {"charge": "0", "starting_structures": "39", "hydrogen_is": "two H on metals", "hydrogen": [{"nearest_O_Å": 2.385, "its_metals": "Ga at 1.60 Å (4 O), Zn at 1.79 Å (3 O)", "other_H_Å": 2.374, "Bader_charge_e": -0.44}, {"nearest_O_Å": 2.352, "its_metals": "Zn at 1.63 Å (3 O), Ga at 1.77 Å (4 O)", "other_H_Å": 2.374, "Bader_charge_e": -0.47}], "from_the_chosen_site_Å": 0.53, "film's_change": {"furthest_move": "O by 0.63 Å", "move_over_0.5_Å": "1 O", "bonds_made": "1 Ga–O"}, "H's_wavenumbers_cm⁻¹": [1897, 1710, 935, 847, 777, 568], "formation_energy_eV": {"r²SCAN": 4.2, "HSE06": 4.16, "DD-PBE0": 4.24, "HISS": 4.48, "HSE06, relaxed": 4.16}, "to_add_for_a_free_energy_eV": {"for its O, against 0.2 bar of O₂": {"100 °C": -0.41}, "for its H, against 0.05 bar of H₂": {"100 °C": 0.65, "250 °C": 0.89}, "note": "Those two gases can't be in equilibrium together. In H₂, water sets a far lower potential for O, which wasn't calculated."}}], "level_(+2/0)_from_the_conduction_edge_eV": {"r²SCAN": 0.05, "HSE06": -0.2, "DD-PBE0": -0.76, "HISS": -0.57, "HSE06, relaxed": -0.22}, "stable_charge_at_the_conduction_edge,_before_any_hop": {"r²SCAN": "+2", "HSE06": "0", "DD-PBE0": "0", "HISS": "0", "HSE06, relaxed": "0"}, "those_methods_agree_on_it": false, "notes": ["At charge +1, in r²SCAN, the highest filled level lies over the conduction edge or within 0.6 eV of it, so in a larger cell the band may take its electrons."], "note_on_the_runs": "A run of rough relaxations has up to four, with the time of all and the steps of the longest.", "run_times": ["rough r²SCAN relaxations of a search, in our DFT code, 29 runs (168 to 169 atoms): 102 to 1,477 s each on 4 vCPUs (AMD EPYC, Intel Xeon).", "relaxations with a learned potential, and not DFT, 2 runs (169 atoms): 5 s each on one shared H100.", "r²SCAN relaxation and single point, in our DFT code, 4 runs (168 to 169 atoms): 182 to 541 s each on 8 vCPUs (AMD EPYC, Intel Xeon).", "single points in HSE06, DD-PBE0, HISS, with the search for lower states, in our DFT code, 3 runs (168 to 169 atoms): 40 to 66 s each on one H100.", "HSE06 relaxation and single point, in our DFT code, 4 runs (168 to 169 atoms): 20 to 77 s each on one H100.", "r²SCAN force constants by finite differences, in our DFT code, 3 runs (168 to 169 atoms): 190 to 534 s each on 8 vCPUs (AMD EPYC).", "single points in HSE06, DD-PBE0, HISS, with the search for lower states, in our DFT code (169 atoms): 10,075 s on 16 vCPUs (Intel Xeon).", "the molecule O₂ in each method, in our DFT code (2 atoms): 43 s on one H200.", "the molecule H₂ in each method, in our DFT code (2 atoms): 56 s on one H200.", "single points in r²SCAN, HSE06, DD-PBE0, HISS, with the search for lower states, in our DFT code (168 atoms): 124 s on one H100.", "single points in HSE06, with the search for lower states, in our DFT code (168 atoms): 38 s on one H100."]}